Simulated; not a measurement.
{"formula": "TlTbSe2", "space_group": "R-3m", "property": "band gap under pressure", "method": {"name": "r²SCAN+rVV10, from cells of slightly less and more volume with the shape and atoms relaxed, at 0 K", "program": "our DFT code", "known_error": "In our tests of r²SCAN on nine mostly stiff crystals without moments, the gap's dE/d ln V was on average 1.0 eV from the measured one and its dE/dP 7 meV per GPa, though a soft crystal's error per GPa can be many times that; none of those tests used our PAW files with 4f in the core."}, "notes": ["With 4f held in the core, the band edges are those of the other electrons, and the real crystal may have a 4f level between them.", "The slopes leave out spin–orbit coupling, which can change them.", "The remaining notes are on the crystal's structure and ground state.", "Tb is calculated as trivalent, with its 4f electrons held in the core, so their moment and levels are left out. Its PAW file is pslibrary's, regenerated with an added f projector that was set by agreement with VASP.", "The gap in r²SCAN+rVV10 is typically 20 to 30% too narrow, by our tests.", "The ground state's values with spin–orbit coupling are our DFT code's without it, plus the changes that VASP finds in r²SCAN, since our DFT code can't add it with our PAW files that hold 4f electrons in the core."], "structure": {"cell": {"a": 4.147, "c": 23.076}, "sites": [["Tl", "3a", 0, 0, 0], ["Tb", "3b", 0, 0, 0.5], ["Se", "6c", 0, 0, 0.2356]], "relaxed_in": "r²SCAN+rVV10", "starting_structure": "a calculated one from the Materials Project"}, "values": {"gap_slope_with_pressure_meV_per_GPa": -111, "gap_slope_with_log_volume_eV": 5.13, "least_direct_gap_slope_with_log_volume_eV": 1.15, "hydrostatic_bulk_modulus_GPa": 46.1}, "ground_state": {"method": "r²SCAN+rVV10", "program": "our DFT code", "energy_above_hull_meV_per_atom": 0, "band_gap_eV": 1.41, "band_gap_with_spin_orbit_eV": 1.37, "magnetic_order_without_4f_moments": "none"}, "notes_on_the_results": {"notes": ["With 2% less and more volume (steps of 0.02 in ln V), and the shape and atoms relaxed, the pressure changes by +0.96 and −0.88 GPa, which is a bulk modulus of 46.1 GPa. Each 1% of volume changes a by 0.34% and c by 0.32%.", "The r²SCAN+rVV10 gap changes by −105 meV when squeezed and by +100 meV when stretched, so dE/d ln V is 5.13 eV and dE/dP is −111.2 meV per GPa.", "The least direct gap changes by −27 meV when squeezed and by +19 meV when stretched, so its dE/d ln V is 1.15 eV and its dE/dP is −24.9 meV per GPa."]}, "run_times": {"this_property": ["Our DFT code, r²SCAN+rVV10 relaxation in a fixed cell, 5 runs (4 atoms, 392 k-points): from 9 s (1 step) to 16 s (3 steps) on 4 vCPUs (AMD EPYC), summing to 60 s.", "Our DFT code, r²SCAN+rVV10 single point with band energies, 3 runs (4 atoms, 100 k-points, bands at 39 k-points): 7 to 8 s each on 4 vCPUs (AMD EPYC), summing to 23 s.", "Together these used 5.5 vCPU-minutes."]}}